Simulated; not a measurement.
{"formula": "Sr2BiVO6", "space_group": "Cmc2_1", "property": "dielectric response", "method": {"name": "r²SCAN perturbation theory, at 0 K", "program": "dft", "known_error": "In our tests of r²SCAN on salts of Pb or Bi, without spin–orbit coupling, the static permittivity was typically 17% from the measured one and up to 68% (12 crystals), and no electronic permittivity under 10 was compared with a measurement."}, "notes": ["r²SCAN can greatly overstate the polar distortion of a salt of Pb or Bi, and the frequencies and the static permittivity may then be well off.", "The indices and the reflectance, at normal incidence, hold well below the gap and above the vibrations, and the polarisability is by Clausius and Mossotti's relation. A single permittivity is a mean over directions, and the single index and the reflectance follow from the mean electronic permittivity. The principal indices are listed lowest first, and the birefringence is their spread.", "Tensors have x along a and y in the plane of a and b, and a Born tensor is that of the atom at its site's listed position, with a row for each direction of the field. An element's sites are numbered in the structure's order.", "The listed frequencies are harmonic, at Γ and transverse, with each degenerate set given once. Stability away from Γ wasn't calculated.", "The static permittivity is for a cell that keeps its shape, so it leaves out any part from a piezoelectric strain.", "The remaining notes are on the crystal's structure and ground state.", "With spin–orbit coupling a gap in r²SCAN is usually too narrow, so it needn't be nearer the real one than the gap without."], "caution": "Some of these results are doubtful; see the notes after them.", "structure": {"cell": {"a": 9.411, "b": 12.299, "c": 5.716}, "sites": [["Sr", "8b", 0.1968, 0.1094, 0], ["Bi", "4a", 0, 0.4164, 0.0179], ["V", "4a", 0, 0.1846, 0.4513], ["O", "4a", 0, 0.0552, 0.336], ["O", "4a", 0, 0.1874, 0.7507], ["O", "8b", 0.1431, 0.4951, 0.7572], ["O", "8b", 0.1475, 0.2456, 0.3352]], "relaxed_in": "r²SCAN", "starting_structure": "a calculated one from the Open Quantum Materials Database"}, "values": {"static_permittivity": 11.6, "electronic_permittivity": 3.64, "ionic_permittivity": 7.93, "refractive_index": 1.91, "principal_refractive_indices": [1.852, 1.854, 2.011], "birefringence": 0.159, "reflectance_below_the_gap": 0.097, "electronic_polarisability_Å3_per_formula_unit": 18.5, "static_permittivity_tensor": [[9.17, 0, 0], [0, 10.4, 0], [0, 0, 15.2]], "electronic_permittivity_tensor": [[3.43, 0, 0], [0, 3.44, 0], [0, 0, 4.04]], "born_charges_e": [{"site": "Sr", "mean": 2.63, "tensor": [[2.9, -0.39, -0.29], [-0.18, 2.46, 0.04], [0.06, -0.08, 2.53]]}, {"site": "Bi", "mean": 3.43, "tensor": [[2.5, 0, 0], [0, 2.71, -0.26], [0, -0.04, 5.08]]}, {"site": "V", "mean": 3.31, "tensor": [[3.14, 0, 0], [0, 3.08, 0.13], [0, 0.05, 3.7]]}, {"site": "O1", "mean": -1.83, "tensor": [[-1.28, 0, 0], [0, -2.85, -0.66], [0, -0.61, -1.37]]}, {"site": "O2", "mean": -2.05, "tensor": [[-1.23, 0, 0], [0, -1.25, -0.01], [0, 0.04, -3.67]]}, {"site": "O3", "mean": -2.24, "tensor": [[-2.09, 0.08, 0.03], [0.04, -1.62, 0.32], [0.02, 1.05, -3.02]]}, {"site": "O4", "mean": -1.82, "tensor": [[-2.39, -0.63, 0.58], [-0.76, -1.68, 0.29], [0.62, 0.24, -1.39]]}], "infrared_active_frequencies_cm-1": [70, 83, 83, 97, 100, 118, 125, 129, 132, 134, 149, 153, 157, 178, 184, 188, 200, 207, 226, 231, 248, 252, 290, 310, 318, 346, 354, 363, 374, 391, 393, 406, 447, 458, 459, 520, 548, 782, 798, 804, 817, 826, 845, 850], "permittivity_that_each_adds": [0.58, 0.0, 0.02, 0.04, 1.08, 0.03, 0.31, 0.15, 0.44, 0.42, 0.01, 0.08, 0.04, 0.22, 0.87, 0.03, 0.01, 0.31, 0.04, 0.05, 0.01, 0.8, 1.03, 0.14, 0.02, 0.0, 0.13, 0.23, 0.04, 0.07, 0.09, 0.01, 0.0, 0.01, 0.06, 0.0, 0.05, 0.15, 0.15, 0.18, 0.02, 0.0, 0.0, 0.0], "other_optical_frequencies_cm-1": [66, 90, 114, 130, 136, 165, 223, 283, 342, 362, 389, 447, 843], "highest_polar_longitudinal_frequency_cm-1": 875}, "ground_state": {"method": "r²SCAN", "program": "dft", "energy_above_hull_meV_per_atom": 0, "magnetic_order": "none"}, "notes_on_the_results": {"notes": ["The k-mesh may be coarse for the vibrations. It wasn't refined further, since a small error in their forces would change the static permittivity by under 4%.", "Of the 7.93 that the ions add to the mean permittivity, 1.08 comes from the vibration at 100 cm⁻¹ (kinetic energy 34% O, 30% Sr, 24% V and 12% Bi), 1.03 from that at 290 cm⁻¹ (93% O) and 0.87 from that at 184 cm⁻¹ (60% Sr and 24% O). The lowest vibration that adds 0.1 or more is at 70 cm⁻¹ (52% Bi, 20% O, 17% Sr and 11% V), and adds 0.58. The polar vibrations' mean frequency, weighted by what each adds and taken over inverse squares, is 142 cm⁻¹.", "The lowest optical vibration's kinetic energy is 49% Bi and 36% Sr, and the highest one's 94% O.", "The remaining notes are on the crystal's structure and ground state.", "Without spin–orbit coupling, a wide gap in r²SCAN of an oxide of Bi is typically within about 10% of the measured edge of absorption."]}, "run_times": {"this_property": ["r²SCAN DFPT Γ-point phonons, permittivity and Born charges with their ground state (20 atoms, 32 k-points, further k-points of its own for the field's response): 60 s on 16 vCPUs (AMD EPYC)."]}}